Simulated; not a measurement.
{"material": "amorphous SiO₂", "defect": "Re in place of Si", "method": "These results are calculated by density functional theory, in the hybrid HSE06 unless a key names another functional. The film is modelled by 6 periodic cells, with no surface, which were chosen from 12 for a low energy, a wide gap and few dangling bonds. First the learned potential PET-MAD-S 1.6 quenched them from the melt at about 80 K/ps, with springs to keep hot anions from pairing. r²SCAN then aged each by keeping whichever of over 100 local disturbances lowered it, and r²SCAN+rVV10 relaxed it to zero stress. Plain r²SCAN then relaxed its atoms once more. Each site is a random Si atom of a cell. The film only relaxes about the defect, and isn't melted or annealed with it, so an impurity that was there during growth may be bonded otherwise. Our plane-wave PAW DFT code relaxed each charge at fixed volume and spin, first in r²SCAN (500 eV) from distorted starts and from the neighbouring charges' structures, and then in HSE06 (450 eV) from the best of those, at the k-point (¼, ¼, ¼), with Γ too for the band edges. Spin–orbit coupling and zero-point motion are left out. Charged cells have Kumagai and Oba's correction, and vertical levels that of Gake et al., both in our own code, with the film's dielectric constants from perturbation theory in r²SCAN, at Γ in one to three of its cells.", "known_error": "In our tests, mostly on vacancies, H and main-group guests in oxides and nitrides, a site's thermodynamic level in HSE06 moved by 0.05 eV in VASP at the same structures (root mean square), by 0.2 in a cell four times as large, and by 0.2 with 60% more starts, which moved a mean of six sites by 0.1. Most hardly moved, and a few by 1 eV or more. Those starts moved HSE06's vertical levels by 0.4 eV, and formation energies in both HSE06 and r²SCAN by 0.2, apart from two sites in Si₃N₄. Where we compared them, HSE06's gaps of such cells lay from about 1.5 eV under measured ones (SiO₂ and AlN) to about 1 over (Nb₂O₅), so whether a level near an edge is in a real film's gap isn't settled.", "check_against_measurements": "In HSE06, eleven vertical levels in amorphous oxides were 0.9 eV from measured absorption, photoemission and detrapping energies (root mean square), which misses our bar of 0.6, though an absorption also has the attraction that these leave out. The error in a change was 1.2 eV, against 2.1 for predicting none. HSE06's thermodynamic levels in two silicate glasses failed against redox potentials in melts: under 80% of pairs were in order, and changes were worse than predicting none. A melt compensates each charge and these cells don't, and the errors follow the defect's charge, by about 1 eV for each unit.", "warnings": ["Some of these results are doubtful; see the notes after them."], "definitions": "A level is the Fermi level at which two relaxed charges are equal in energy, whatever barrier lies between them. A vertical level keeps the atoms of its first charge, and has no attraction between electron and hole. Each method's edges are its own highest filled and lowest empty levels of the same cell with nothing added. They can be tail states, and they and the film's own traps can lie on the miscoordinated atoms that a fast quench leaves. U is the level at which a charge gains an electron less that at which it loses one. It is given only at sites where every carrier is on or beside the defect, and the spin on the Re changes in both steps with no bond between anions made or broken, so its mean needn't be the difference of the mean levels. A carrier counts as spread if under about half of it lies in a sphere of 15 atoms' volume. So small a cell can't hold a shallow, hydrogen-like state. A state with no unpaired electron is spin-restricted. Each method has its own state of each charge, which is the lowest that it found, except that one with a spread carrier has to be 0.7 eV lower to count, and one with a carrier trapped elsewhere 0.5 eV. Charges that weren't tried can be lower, as the film itself can trap further carriers. A bond is any contact within 0.45 Å of the covalent radii's sum that no third atom bridges at over 80°. Formation energies have the Fermi level at the method's own valence edge, and exchange atoms with hcp Re and Si. They leave out what the glass itself gained, where undoing the defect shows a gain. If the Re held all the change, its formal valence would be the charge plus 4. An atom's spin or share is that in its Voronoi cell.", "charges_tried": ["+2", "+1", "0", "−1"], "charges_left_out_as_too_large_for_the_cell": ["+3"], "site": "1 of 6", "place_angstrom": [1.25, 9.54, 10.5], "bonds_of_the_Si_that_was_there_in_r2scan": "O at 1.60, O at 1.61, O at 1.62, O at 1.63 Å", "the_host_cells_atoms_by_number_of_bonds_in_r2scan": {"O": {"2": 72}, "Si": {"4": 36}}, "structure_before_relaxing_made_from_the_r2scan_host": {"lattice_angstrom": [[11.376, -0.183, 0.083], [-0.183, 11.779, 0.377], [0.083, 0.377, 11.96]], "positions_angstrom": {"O1": [1.97, 9.82, 11.91], "O2": [2.3, 9.64, 4.19], "O3": [10.48, 2.21, 10.49], "O4": [1.3, 4.61, 3.98], "O5": [5.87, 3.27, 6.01], "O6": [4.55, 8.43, 3.78], "O7": [4.61, 11.02, 4.01], "O8": [11.03, 9.3, 10.87], "O9": [1.16, 7.24, 3.78], "O10": [1.61, 10.75, 9.49], "O11": [3.93, 6.27, 11.7], "O12": [4.97, 10.13, 6.44], "O13": [10.45, 5.49, 7.13], "O14": [9.49, 6.19, 12.12], "O15": [6.29, 6.56, 4.25], "O16": [8.74, 8.62, 4.32], "O17": [3.85, 6.69, 9.14], "O18": [0.23, 9.35, 2.57], "O19": [5.28, 1.68, 1.22], "O20": [6.49, 10.69, 10.13], "O21": [9.2, 9.83, 6.56], "O22": [8.81, 4.47, 2.39], "O23": [4.32, 10.02, 8.95], "O24": [0.41, 2.1, 4.07], "O25": [6.4, 5.69, 6.76], "O26": [2.71, 11.08, 7.15], "O27": [5.01, 6.68, 1.91], "O28": [6.47, 3.86, 8.61], "O29": [10.86, 10.85, 0.69], "O30": [0.01, 9.15, 5.22], "O31": [6.12, 5.9, 10.27], "O32": [1.33, 6.48, 8.06], "O33": [1.57, 1.25, 7.79], "O34": [4.58, 4.18, 1.63], "O35": [8.68, 10.7, 11.4], "O36": [2.53, 0.57, 12.23], "O37": [7.26, 2.81, 3.79], "O38": [0.4, 1.68, 1.44], "O39": [8.39, 0.94, 9.36], "O40": [8.34, 3.88, 6.79], "O41": [9.13, 7.06, 2.36], "O42": [0.98, 3.34, 6.29], "O43": [11.14, 4.56, 11.08], "O44": [3.51, 9.99, 1.9], "O45": [5.22, 8.38, 10.73], "O46": [10.27, 3.97, 5.01], "O47": [10.62, 11.44, 3.35], "O48": [2.98, 8.46, 7.41], "O49": [6.85, 8.41, 2.46], "O50": [8.49, 4.7, 10.19], "O51": [8.59, 6.02, 5.35], "O52": [1.84, 8.19, 9.87], "O53": [10.85, 8.11, 7.69], "O54": [10.34, 6.46, 9.56], "O55": [6.0, 0.86, 5.24], "O56": [10.48, 1.89, 7.87], "O57": [2.49, 5.82, 1.98], "O58": [6.36, 3.37, 11.1], "O59": [7.77, 2.43, 1.17], "O60": [2.82, 2.29, 1.79], "O61": [9.56, 1.97, 2.91], "O62": [0.11, 10.85, 7.28], "O63": [9.08, 9.69, 2.03], "O64": [10.58, 11.65, 9.97], "O65": [0.95, 3.55, 8.92], "O66": [7.04, 0.82, 11.59], "O67": [11.23, 5.51, 2.11], "O68": [4.67, 2.54, 3.69], "O69": [4.29, 10.86, 11.42], "O70": [7.08, 10.49, 5.05], "O71": [1.66, 2.88, 11.32], "O72": [7.17, 8.11, 6.27], "Si73": [8.43, 8.43, 2.76], "Si74": [10.99, 1.27, 2.9], "Si75": [2.52, 7.44, 8.6], "Si76": [9.83, 5.47, 10.72], "Si77": [10.29, 10.69, 11.25], "Si78": [1.83, 1.63, 0.7], "Si79": [5.08, 9.95, 10.34], "Si80": [6.75, 4.14, 7.05], "Si81": [5.96, 2.37, 4.67], "Si82": [9.43, 4.84, 6.08], "Si83": [3.73, 9.78, 3.46], "Si84": [5.6, 11.08, 5.29], "Si85": [8.33, 2.94, 2.59], "Si86": [7.11, 6.62, 5.65], "Si87": [11.09, 6.58, 8.14], "Si88": [2.96, 10.51, 0.49], "Si89": [1.41, 11.43, 8.04], "Si90": [4.35, 2.66, 2.11], "Si91": [10.75, 9.39, 6.72], "Si92": [0.4, 3.38, 10.44], "Si93": [3.75, 9.9, 7.46], "Si94": [4.8, 6.82, 10.46], "Si95": [0.4, 3.55, 4.8], "Si96": [0.92, 8.83, 3.95], "Si97": [9.98, 1.26, 9.28], "Si98": [6.57, 1.88, 0.26], "Si99": [9.66, 5.68, 1.75], "Si100": [1.19, 5.85, 2.94], "Si101": [0.66, 2.57, 7.66], "Si102": [8.03, 9.31, 5.59], "Si103": [5.67, 7.51, 3.1], "Si104": [7.53, 11.69, 10.82], "Si105": [10.56, 10.31, 2.19], "Si106": [3.94, 5.63, 1.33], "Si107": [6.88, 4.48, 10.05], "Re108": [1.25, 9.54, 10.5]}}, "gap_in_hse06_ev": 7.56, "gap_in_r2scan_ev": 6.42, "levels": [{"charges": "+2/+1", "above_valence_edge_in_hse06_ev": 1.29, "below_conduction_edge_in_hse06_ev": 6.27, "above_valence_edge_in_r2scan_ev": 0.65}, {"charges": "+1/0", "above_valence_edge_in_hse06_ev": 3.72, "below_conduction_edge_in_hse06_ev": 3.84, "above_valence_edge_in_r2scan_ev": 3.02}, {"charges": "0/−1", "above_valence_edge_in_hse06_ev": 5.47, "below_conduction_edge_in_hse06_ev": 2.09, "above_valence_edge_in_r2scan_ev": 4.4}], "vertical_levels": [{"from_charge": "+2", "to_charge": "+1", "above_valence_edge_in_hse06_ev": 2.43, "below_conduction_edge_in_hse06_ev": 5.14}, {"from_charge": "+1", "to_charge": "+2", "above_valence_edge_in_hse06_ev": 0.16, "below_conduction_edge_in_hse06_ev": 7.41}, {"from_charge": "+1", "to_charge": "0", "above_valence_edge_in_hse06_ev": 5.02, "below_conduction_edge_in_hse06_ev": 2.54}, {"from_charge": "0", "to_charge": "+1", "above_valence_edge_in_hse06_ev": 2.35, "below_conduction_edge_in_hse06_ev": 5.21}, {"from_charge": "0", "to_charge": "−1", "above_valence_edge_in_hse06_ev": 7.3, "below_conduction_edge_in_hse06_ev": 0.26}, {"from_charge": "−1", "to_charge": "0", "above_valence_edge_in_hse06_ev": 3.73, "below_conduction_edge_in_hse06_ev": 3.83}], "u_by_charge_in_hse06_ev": {"+1": 2.43, "0": 1.75}, "states_in_hse06": [{"charge": "+2", "unpaired_electrons": 1, "carriers": "on or beside the defect", "lowest_of_the_charges_tried_at_fermi_levels": "below 1.29 eV", "formation_energy_in_r2scan_ev": 3.86, "correction_included_in_hse06_ev": 1.98, "bonds_of_the_added_Re": "O at 1.77, O at 1.79, O at 1.80, O at 1.81, O at 2.34, O at 2.44 Å", "atoms_with_most_spin": [{"atom": "Re108", "spin": 0.66}, {"atom": "O1", "spin": 0.14, "from_the_added_atom_angstrom": 1.8, "bonds": "Si at 1.70, Re at 1.80 Å"}, {"atom": "O52", "spin": 0.11, "from_the_added_atom_angstrom": 1.8, "bonds": "Si at 1.71, Re at 1.79 Å"}], "unpaired_electrons_tried_in_either_method": [1, 3], "starts": {"HSE06": 2, "r²SCAN": 11}, "largest_force_ev_per_angstrom": 0.014, "relaxed_positions_of_atoms_that_moved_over_0.15_angstrom": {"O1": [1.74, 10.18, 11.55], "O3": [10.78, 1.94, 10.67], "O5": [6.3, 3.11, 6.03], "O6": [4.26, 8.31, 3.53], "O7": [4.67, 10.84, 3.87], "O8": [10.72, 9.06, 11.14], "O10": [1.52, 10.83, 8.96], "O13": [10.29, 6.2, 6.93], "O14": [9.65, 6.23, 12.06], "O15": [5.88, 6.52, 4.46], "O16": [8.81, 8.44, 4.45], "O18": [-0.03, 9.45, 2.94], "O19": [5.44, 1.7, 1.32], "O21": [9.19, 9.65, 6.69], "O22": [8.67, 4.59, 2.25], "O23": [4.23, 10.22, 8.83], "O24": [0.35, 2.16, 4.32], "O25": [6.33, 5.58, 6.89], "O26": [2.76, 10.99, 6.75], "O27": [5.07, 6.5, 1.91], "O28": [6.57, 3.73, 8.67], "O29": [10.7, 10.71, 0.97], "O30": [0.12, 8.87, 5.53], "O32": [1.27, 6.61, 7.98], "O33": [1.88, 1.38, 7.35], "O34": [4.44, 4.11, 1.43], "O35": [8.47, 10.62, 11.58], "O36": [2.67, 0.74, 12.02], "O37": [7.54, 2.67, 3.74], "O38": [0.67, 1.29, 1.73], "O39": [8.66, 0.76, 9.45], "O40": [8.56, 4.14, 7.05], "O41": [9.16, 7.17, 2.22], "O42": [0.83, 3.58, 6.47], "O43": [11.1, 4.48, 10.87], "O44": [3.17, 10.02, 1.82], "O45": [5.21, 8.39, 10.45], "O46": [10.31, 4.25, 5.07], "O47": [10.28, 11.61, 3.6], "O49": [6.78, 8.27, 2.71], "O51": [8.3, 5.93, 5.22], "O52": [1.93, 8.3, 9.77], "O53": [11.12, 8.57, 8.18], "O55": [6.07, 0.78, 5.01], "O56": [10.8, 1.58, 8.07], "O58": [6.41, 3.47, 11.21], "O59": [7.96, 2.31, 1.12], "O60": [2.99, 2.1, 2.02], "O61": [9.95, 2.39, 2.67], "O62": [0.08, 11.12, 6.89], "O63": [8.84, 9.79, 2.3], "O64": [10.7, 11.28, 10.29], "O65": [1.23, 3.3, 9.09], "O66": [6.97, 0.88, 11.47], "O68": [4.94, 2.77, 3.71], "O69": [4.25, 10.72, 11.38], "O70": [7.18, 10.37, 5.02], "O71": [1.65, 3.09, 11.7], "Si73": [8.36, 8.37, 2.9], "Si74": [11.06, 1.34, 3.06], "Si75": [2.58, 7.42, 8.46], "Si77": [10.05, 10.54, 11.63], "Si78": [1.97, 1.63, 0.88], "Si79": [5.05, 9.98, 10.19], "Si80": [6.92, 4.09, 7.15], "Si81": [6.22, 2.34, 4.62], "Si82": [9.4, 5.12, 6.07], "Si83": [3.6, 9.75, 3.36], "Si84": [5.69, 11.0, 5.13], "Si85": [8.49, 3.0, 2.47], "Si86": [6.88, 6.54, 5.72], "Si87": [11.08, 6.85, 8.15], "Si88": [2.92, 10.63, 0.37], "Si89": [1.49, 11.61, 7.46], "Si92": [0.53, 3.31, 10.57], "Si93": [3.83, 9.91, 7.31], "Si95": [0.37, 3.69, 4.92], "Si96": [0.88, 8.79, 4.1], "Si97": [10.25, 1.02, 9.47], "Si101": [0.84, 2.57, 7.71], "Si102": [8.03, 9.16, 5.65], "Si103": [5.51, 7.38, 3.15], "Si105": [10.31, 10.39, 2.54], "Re108": [0.82, 9.67, 10.1]}}, {"charge": "+1", "unpaired_electrons": 2, "carriers": "on or beside the defect", "lowest_of_the_charges_tried_at_fermi_levels": "above 1.29 eV and below 3.72 eV", "formation_energy_in_r2scan_ev": 4.51, "correction_included_in_hse06_ev": 0.57, "bonds_of_the_added_Re": "O at 1.82, O at 1.83, O at 1.87, O at 1.89, O at 2.42, O at 2.44 Å", "atoms_with_most_spin": [{"atom": "Re108", "spin": 1.42}, {"atom": "O1", "spin": 0.18, "from_the_added_atom_angstrom": 1.9, "bonds": "Si at 1.63, Re at 1.87 Å"}, {"atom": "O52", "spin": 0.11, "from_the_added_atom_angstrom": 1.8, "bonds": "Si at 1.68, Re at 1.82 Å"}, {"atom": "O10", "spin": 0.1, "from_the_added_atom_angstrom": 1.8, "bonds": "Si at 1.64, Re at 1.83 Å"}], "other_minima": [{"uncorrected_energy_over_this_in_hse06_ev": 0.18, "unpaired_electrons": 2}, {"uncorrected_energy_over_this_in_hse06_ev": 0.32, "unpaired_electrons": 0}], "unpaired_electrons_tried_in_either_method": [0, 2], "starts": {"HSE06": 3, "r²SCAN": 16}, "largest_force_ev_per_angstrom": 0.014, "relaxed_positions_of_atoms_that_moved_over_0.15_angstrom": {"O1": [1.68, 10.13, 11.66], "O3": [10.74, 1.98, 10.66], "O5": [6.31, 3.11, 6.04], "O6": [4.27, 8.34, 3.61], "O7": [4.67, 10.88, 3.87], "O8": [10.65, 9.07, 11.16], "O10": [1.57, 10.98, 9.08], "O13": [10.32, 6.19, 6.91], "O14": [9.63, 6.22, 12.06], "O15": [5.88, 6.51, 4.45], "O16": [8.8, 8.43, 4.45], "O18": [-0.05, 9.49, 2.92], "O19": [5.45, 1.73, 1.34], "O21": [9.2, 9.64, 6.69], "O22": [8.65, 4.61, 2.26], "O23": [4.27, 10.19, 8.82], "O24": [0.35, 2.2, 4.31], "O25": [6.32, 5.58, 6.88], "O26": [2.74, 10.98, 6.8], "O28": [6.57, 3.73, 8.67], "O29": [10.64, 10.79, 0.97], "O30": [0.11, 8.9, 5.5], "O33": [1.85, 1.41, 7.28], "O34": [4.48, 4.15, 1.5], "O35": [8.47, 10.64, 11.61], "O36": [2.68, 0.71, 12.06], "O37": [7.53, 2.67, 3.73], "O38": [0.68, 1.31, 1.74], "O39": [8.61, 0.8, 9.46], "O40": [8.56, 4.15, 7.06], "O41": [9.13, 7.19, 2.2], "O42": [0.78, 3.61, 6.48], "O43": [11.13, 4.49, 10.89], "O44": [3.22, 9.99, 1.81], "O45": [5.22, 8.38, 10.47], "O46": [10.28, 4.25, 5.05], "O47": [10.26, 11.65, 3.6], "O49": [6.76, 8.29, 2.72], "O51": [8.3, 5.93, 5.22], "O52": [1.99, 8.27, 9.81], "O53": [11.14, 8.53, 8.15], "O55": [6.08, 0.78, 5.03], "O56": [10.76, 1.6, 8.07], "O58": [6.39, 3.47, 11.21], "O59": [7.96, 2.33, 1.11], "O60": [2.99, 2.14, 1.99], "O61": [9.95, 2.42, 2.66], "O62": [0.08, 11.11, 6.96], "O63": [8.81, 9.82, 2.33], "O64": [10.65, 11.31, 10.28], "O65": [1.21, 3.3, 9.08], "O66": [6.94, 0.89, 11.49], "O68": [4.92, 2.76, 3.73], "O69": [4.22, 10.71, 11.37], "O70": [7.17, 10.37, 5.03], "O71": [1.65, 3.06, 11.68], "Si73": [8.35, 8.39, 2.9], "Si74": [11.06, 1.36, 3.06], "Si77": [10.05, 10.52, 11.62], "Si78": [1.98, 1.61, 0.86], "Si80": [6.92, 4.09, 7.15], "Si81": [6.22, 2.34, 4.62], "Si82": [9.4, 5.12, 6.07], "Si83": [3.6, 9.78, 3.35], "Si84": [5.68, 11.0, 5.14], "Si85": [8.48, 3.02, 2.47], "Si86": [6.87, 6.54, 5.72], "Si87": [11.1, 6.83, 8.15], "Si88": [2.86, 10.56, 0.35], "Si89": [1.49, 11.6, 7.57], "Si90": [4.47, 2.7, 2.18], "Si92": [0.52, 3.3, 10.56], "Si93": [3.82, 9.9, 7.31], "Si95": [0.35, 3.71, 4.91], "Si97": [10.21, 1.02, 9.47], "Si102": [8.04, 9.16, 5.66], "Si103": [5.49, 7.42, 3.17], "Si105": [10.29, 10.43, 2.52], "Re108": [0.82, 9.64, 10.07]}}, {"charge": "0", "unpaired_electrons": 3, "carriers": "on or beside the defect", "lowest_of_the_charges_tried_at_fermi_levels": "above 3.72 eV and below 5.47 eV", "formation_energy_in_r2scan_ev": 7.53, "bonds_of_the_added_Re": "O at 1.90, O at 1.92, O at 1.93, O at 2.02, O at 2.20, O at 2.48 Å", "atoms_with_most_spin": [{"atom": "Re108", "spin": 2.2}, {"atom": "O52", "spin": 0.17, "from_the_added_atom_angstrom": 1.9, "bonds": "Si at 1.61, Re at 1.92 Å"}, {"atom": "O10", "spin": 0.17, "from_the_added_atom_angstrom": 1.9, "bonds": "Si at 1.59, Re at 1.93 Å"}, {"atom": "O8", "spin": 0.16, "from_the_added_atom_angstrom": 2.0, "bonds": "Si at 1.59, Re at 2.02 Å"}], "other_minima": [{"uncorrected_energy_over_this_in_hse06_ev": 0.05, "unpaired_electrons": 3}, {"uncorrected_energy_over_this_in_hse06_ev": 0.12, "unpaired_electrons": 1}], "unpaired_electrons_tried_in_either_method": [1, 3], "starts": {"HSE06": 3, "r²SCAN": 16}, "largest_force_ev_per_angstrom": 0.041, "relaxed_positions_of_atoms_that_moved_over_0.15_angstrom": {"O1": [1.6, 10.23, 11.67], "O3": [10.82, 1.86, 10.67], "O5": [6.31, 3.08, 6.03], "O6": [4.28, 8.36, 3.55], "O7": [4.7, 10.89, 3.8], "O8": [10.57, 8.94, 11.38], "O10": [1.75, 10.94, 9.01], "O12": [5.06, 10.01, 6.23], "O13": [10.3, 6.18, 6.9], "O14": [9.64, 6.12, 12.06], "O15": [5.88, 6.55, 4.46], "O16": [8.8, 8.37, 4.44], "O18": [-0.05, 9.49, 2.91], "O19": [5.44, 1.72, 1.33], "O21": [9.23, 9.69, 6.61], "O22": [8.67, 4.61, 2.3], "O23": [4.4, 10.17, 8.71], "O24": [0.34, 2.21, 4.3], "O25": [6.31, 5.57, 6.86], "O26": [2.82, 11.01, 6.69], "O28": [6.53, 3.73, 8.66], "O29": [10.59, 10.84, 0.98], "O30": [0.14, 8.89, 5.48], "O32": [1.28, 6.61, 7.97], "O33": [1.89, 1.39, 7.21], "O34": [4.52, 4.15, 1.49], "O35": [8.43, 10.63, 11.67], "O36": [2.74, 0.76, 12.06], "O37": [7.55, 2.63, 3.73], "O38": [0.7, 1.29, 1.75], "O39": [8.65, 0.74, 9.48], "O40": [8.55, 4.14, 7.06], "O41": [9.15, 7.17, 2.18], "O42": [0.74, 3.58, 6.5], "O43": [11.07, 4.41, 10.81], "O44": [3.25, 10.02, 1.74], "O45": [5.2, 8.38, 10.48], "O46": [10.26, 4.23, 5.05], "O47": [10.27, 11.64, 3.61], "O49": [6.78, 8.27, 2.68], "O51": [8.28, 5.9, 5.21], "O52": [1.97, 8.3, 9.8], "O53": [11.07, 8.53, 8.13], "O55": [6.09, 0.75, 5.02], "O56": [10.81, 1.49, 8.09], "O59": [7.94, 2.37, 1.09], "O60": [2.98, 2.18, 2.01], "O61": [9.95, 2.4, 2.62], "O62": [0.16, 11.09, 6.94], "O63": [8.81, 9.81, 2.36], "O64": [10.62, 11.17, 10.3], "O65": [1.24, 3.22, 9.07], "O66": [6.95, 0.91, 11.47], "O68": [4.94, 2.74, 3.73], "O69": [4.17, 10.73, 11.28], "O70": [7.19, 10.34, 4.98], "O71": [1.64, 3.09, 11.7], "Si73": [8.37, 8.36, 2.88], "Si74": [11.07, 1.35, 3.05], "Si77": [10.02, 10.4, 11.7], "Si78": [1.99, 1.62, 0.87], "Si79": [5.03, 9.97, 10.16], "Si80": [6.91, 4.09, 7.14], "Si81": [6.23, 2.3, 4.62], "Si82": [9.39, 5.11, 6.07], "Si83": [3.61, 9.79, 3.28], "Si84": [5.69, 10.96, 5.09], "Si85": [8.48, 3.01, 2.46], "Si86": [6.88, 6.55, 5.72], "Si87": [11.1, 6.84, 8.14], "Si88": [2.82, 10.59, 0.29], "Si89": [1.59, 11.57, 7.56], "Si90": [4.48, 2.7, 2.17], "Si92": [0.53, 3.25, 10.54], "Si93": [3.83, 9.88, 7.25], "Si95": [0.34, 3.71, 4.93], "Si97": [10.26, 0.91, 9.49], "Si101": [0.83, 2.5, 7.69], "Si102": [8.06, 9.16, 5.63], "Si103": [5.5, 7.42, 3.15], "Si105": [10.29, 10.44, 2.52], "Re108": [0.71, 9.71, 10.08]}}, {"charge": "−1", "unpaired_electrons": 0, "carriers": "on or beside the defect", "lowest_of_the_charges_tried_at_fermi_levels": "above 5.47 eV", "formation_energy_in_r2scan_ev": 11.93, "correction_included_in_hse06_ev": 0.26, "bonds_of_the_added_Re": "O at 1.67, O at 1.95, O at 1.99, O at 2.00, Si at 2.43 Å", "other_minima": [{"uncorrected_energy_over_this_in_hse06_ev": 0.09, "unpaired_electrons": 4}, {"uncorrected_energy_over_this_in_hse06_ev": 0.15, "unpaired_electrons": 2}], "unpaired_electrons_tried_in_either_method": [0, 2, 4], "starts": {"HSE06": 3, "r²SCAN": 23}, "largest_force_ev_per_angstrom": 0.033, "relaxed_positions_of_atoms_that_moved_over_0.15_angstrom": {"O1": [1.31, 8.03, 12.22], "O2": [2.35, 9.53, 3.98], "O5": [5.98, 3.11, 6.0], "O6": [4.49, 8.25, 3.33], "O7": [4.66, 10.83, 3.52], "O8": [10.65, 9.3, 11.18], "O9": [1.02, 7.23, 3.72], "O10": [1.22, 10.45, 9.49], "O11": [4.02, 6.44, 11.69], "O12": [4.64, 10.12, 5.98], "O16": [8.55, 8.45, 4.31], "O17": [3.98, 6.48, 9.04], "O19": [5.43, 1.75, 1.33], "O20": [6.4, 10.81, 10.09], "O21": [9.13, 9.84, 6.4], "O23": [4.64, 10.06, 8.54], "O26": [2.52, 10.85, 7.2], "O27": [5.19, 6.12, 2.01], "O29": [10.66, 11.01, 0.81], "O32": [1.32, 6.73, 8.34], "O33": [1.56, 1.09, 7.87], "O34": [4.09, 3.95, 1.26], "O35": [8.52, 10.86, 11.51], "O36": [2.31, 0.37, 11.96], "O41": [9.36, 7.08, 2.33], "O43": [11.22, 4.62, 10.94], "O44": [3.25, 9.76, 1.53], "O45": [5.38, 8.39, 10.47], "O46": [10.37, 4.03, 5.12], "O47": [10.48, 11.5, 3.46], "O48": [3.16, 8.28, 7.27], "O49": [6.9, 8.09, 2.26], "O52": [2.74, 8.47, 9.88], "O54": [10.3, 6.6, 9.62], "O55": [5.8, 0.79, 4.86], "O60": [2.88, 1.77, 1.79], "O62": [-0.05, 10.9, 7.23], "O63": [8.97, 9.71, 2.15], "O64": [10.47, 11.67, 10.08], "O65": [1.07, 3.43, 8.94], "O66": [6.89, 0.92, 11.53], "O67": [11.27, 5.3, 2.13], "O68": [4.61, 2.76, 3.63], "O69": [4.05, 10.74, 11.09], "O70": [6.96, 10.41, 4.95], "Si75": [2.75, 7.47, 8.63], "Si77": [10.12, 10.78, 11.38], "Si78": [1.79, 1.41, 0.65], "Si79": [5.03, 9.94, 10.09], "Si83": [3.68, 9.61, 3.05], "Si84": [5.45, 11.0, 4.93], "Si88": [2.64, 10.26, 0.09], "Si89": [1.25, 11.26, 8.12], "Si93": [3.73, 9.81, 7.26], "Si103": [5.71, 7.27, 2.98], "Si104": [7.42, 11.79, 10.79], "Si105": [10.43, 10.38, 2.27], "Re108": [1.18, 9.11, 10.95]}}], "notes_on_the_results": {"warnings": ["HSE06 often shares a hole between two O in silica, as at five of our six sites of Al there, where spin resonance finds it on one."]}}